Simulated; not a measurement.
{"fragment": "SiH3", "formula": "SiH3", "covered_by": "Co*, 24 in the cell, or 20.5 a nm²", "face": "CoSi(100)", "about": "Part of a network of reactions for the thermal atomic layer deposition of CoSi on itself. The slab was cut from the crystal at rev-vdW-DF2's lattice (a = 4.419 Å), and is 7.5 Å thick, with its lowest 50% of atoms held and Co and Si outermost. In rev-vdW-DF2 it had the lowest surface energy, by only 1 to 3%, of 29 endings of 6 low-index faces that aren't polar, each in its smallest cell, at chemical potentials midway between those of the film's equilibria with its two neighbouring solids. In rev-vdW-DF2's tests of this slab with Cl, CO and an adatom, a finer k-mesh than the energies' moved an energy of adsorption by up to 0.008 eV (0.5%), a wider cell (where the site was the same) by 0.005 eV (0.3%), and more held layers by 0.01 eV (0.7%), where the percentages are of those energies' mean size. The clean slab has no moment in rev-vdW-DF2, but r²SCAN+rVV10 has a magnetic state that is 20 meV an atom lower, which isn't used.", "method": "Plane-wave PAW DFT in our DFT code. rev-vdW-DF2 made the structures and vibrations, from starts that learned potentials proposed, and r²SCAN+rVV10, optB88-vdW and RPBE are single points on those structures. optB88-vdW is close kin to rev-vdW-DF2, so their agreement shows little. RPBE has no dispersion, so it binds large fragments too weakly, to the slab and to each other. A star marks what is adsorbed. Energies are electronic, with no zero-point energy unless they say so. PET-MAD ran with D3 dispersion. The slab is Co48Si48, with its lowest 48 atoms held, in a cell of 1.17 nm² by 25 Å, with a dipole correction. Its k-mesh is 2×2 shifted for structures and 3×3 for energies, which are extrapolated from a Gaussian smearing of 0.2 eV. Each energy had a search for lower electronic states. rev-vdW-DF2's also tested for a magnet, and the other methods have spin only where it found one. In a bond or a structure the slab's atoms are marked (s) and the layer's (l), and z is from the slab's highest atom under the layer alone. Atoms count as bonded within 1.22 times the sum of their covalent radii plus 0.1 Å, and hollows of different stacking aren't told apart. Wavenumbers are with the slab held still, so by the reduced mass the stretch of a bond to one of its atoms is too low, by up to about half where that atom is much the lighter. The layer is held still too, so the stretch of a heavy atom's bond to one of its light atoms can be several times too low. The layer serves as the surface. Its atoms stay near their places in the lowest arrangement found in which all touch the slab, and none of the slab's moves by over about 1.8 Å. Each energy is taken against that layer alone. Whatever the equation names is added to the whole layer. Whether such a layer would form, or last at a process's temperature, isn't tested here.", "the_layer_alone_in_rev-vdW-DF2": {"copies_by_their_bonds": {"Co to 1 Co and 1 Si": 12, "Co to 2 Co and 3 Si": 6, "Co to 3 Co and 2 Si": 6}, "contacts_of_bonding_length_between_copies": {"Co–Co": 72}}, "known_errors": ["Against 9 binding energies of H, O and small molecules on Ru, Rh and Ir, derived from measurements, the mean absolute error was 0.33 eV (29% of the mean size) in rev-vdW-DF2, 0.49 (43%) in r²SCAN+rVV10, 0.33 (29%) in optB88-vdW and 0.29 (25%) in RPBE. In rev-vdW-DF2, all of them were too strong. RPBE's error is mostly that of NH₃ and two alkanes, which it binds too weakly or not at all. In rev-vdW-DF2, 7 differences between them of over 0.2 eV (0.61 on average) were 25% off, and 100% had the right sign. So rev-vdW-DF2 missed our pass mark (0.2 eV and 25%, with differences under 50% off and 85% right in sign). Trends between faces are barely tested. No measured case had a halogen, a precursor or a large ligand, or was on Mo or a compound.", "That check is of clean faces. Among spectators only two values were checked, water's binding among O on Ru and CO's barrier to burning among O on Rh (with 0.44 of a layer, against the measured 0.5), and the mean absolute error was 0.18 eV (20% of the mean size) in rev-vdW-DF2, 0.33 (37%) in r²SCAN+rVV10, 0.18 (21%) in optB88-vdW and 0.27 (30%) in RPBE. These are too few for a pass.", "A lower arrangement may exist. A fragment that is no step's reactant has seldom had such a start.", "Of 161 random states and tops on covered faces, a search twice as long from another seed found one lower by over 0.1 eV for 29 (18%), by 1.12 eV at most, and only a higher one for 25. It found one for 1 of the 2 that had none.", "In 14 random cases with no spin in the narrower cells, VASP's r²SCAN+rVV10 gave the saddles' heights over their two ends within 0.008 eV of this program's on average (1.0% of their mean size), and 0.04 eV at worst."], "search": "The learned potential PET-MAD relaxed 32 starts, and then 16 changes to the lowest. Another learned potential relaxed the lowest again, with more starts. DFT relaxed 5 of the proposed structures.", "reaction": "SiH4(g) → SiH3* + 0.5 H2(g)", "its_energy_eV": {"covered": {"rev-vdW-DF2": -2.15, "optB88-vdW": -1.95, "RPBE": -1.47, "signs": "agree"}, "clean": {"rev-vdW-DF2": -1.21, "r²SCAN+rVV10": -1.45, "optB88-vdW": -1.03, "RPBE": -0.65}}, "rise_from_the_clean_face_eV": {"rev-vdW-DF2": -0.94, "optB88-vdW": -0.92, "RPBE": -0.81, "range": "0.13 eV, 15% of their mean size (0.02 eV without RPBE)", "signs": "agree"}, "in_rev-vdW-DF2": {"bonded": "Si to 5 Co; H to 1 Co (×2)", "bonded_on_the_clean_face": "Si to 2 Co and 2 Si; H to 1 Co", "bonds_to_the_slab_Å": {"Si1–Co(l)": [2.28, 2.3, 2.37, 2.6, 2.69], "H2–Co(l)": [1.59], "H3–Co(l)": [1.58]}, "own_bonds_Å": {"Si1–H2": 1.77, "Si1–H3": 1.74, "Si1–H4": 1.5}, "bader_charge_e": -0.07, "bader_charges_e": {"Si1": 1.4, "H2": -0.43, "H3": -0.43, "H4": -0.61}, "work_function_eV": {"the_layer_alone": 5.01, "with_it": 4.95}, "moment_of_the_cell_μB": {"the_layer_alone": 41.32, "with_it": 39.79}, "wavenumbers_cm-1": "151 206 287 306 461 513 562 912 974 1546 1602 2121", "structure_Å": "Si1 0.00 0.00 3.28; H2 1.69 0.35 3.67; H3 -0.67 1.55 3.69; H4 -0.21 -0.52 4.67; Co(l) -1.85 0.11 1.46; Co(l) -0.54 1.91 2.16; Co(l) -1.20 -2.13 2.16; Co(l) 0.41 -0.76 1.15; Co(l) 1.91 0.89 2.19"}, "doubts": ["Some of these results are doubtful; see the notes after them."], "notes_on_the_results": {"doubts": ["SiH3* has a moment, but r²SCAN+rVV10 would make the whole slab a magnet. So that method ran without spin, and its energy includes rev-vdW-DF2's change with spin, of -4.45 eV.", "In rev-vdW-DF2 1 of 5 starts of SiH3* didn't stay as they were. The lowest of those became SiH2* + H*, 0.34 eV below the given state, which may be short-lived.", "The layer alone has a moment, but r²SCAN+rVV10 would make the whole slab a magnet. So that method ran without spin, and its energy includes rev-vdW-DF2's change with spin, of -4.89 eV."]}, "run_times": ["a search for a fragment's layers with the learned potential PET-MAD (124 atoms): 4,373 s on 16 vCPUs (AMD EPYC).", "anneals by molecular dynamics, and relaxations with a learned potential, and not DFT (120 atoms): 119 s on one shared H100.", "relaxations with a learned potential, and not DFT, 2 runs (120 to 124 atoms): 2 to 16 s each on one shared H100.", "rev-vdW-DF2 relaxation of a slab in our DFT code, 9 runs (120 to 124 atoms): 285 to 719 s each on 16 vCPUs (AMD EPYC).", "rev-vdW-DF2 single point on a slab in our DFT code, with a search for lower electronic states, 3 runs (120 to 124 atoms): 233 to 449 s each on 32 vCPUs (AMD EPYC, Intel Xeon).", "a search for a fragment's poses with the learned potential PET-MAD (124 atoms): 355 s on 16 vCPUs (AMD EPYC).", "r²SCAN+rVV10 single point on a slab in our DFT code, with a search for lower electronic states, 2 runs (120 to 124 atoms): 237 to 279 s each on 16 vCPUs (AMD EPYC).", "rev-vdW-DF2 single point on a slab in our DFT code, with a search for lower electronic states, 3 runs (120 to 124 atoms): 85 to 205 s each on 16 vCPUs (AMD EPYC).", "optB88-vdW single point on a slab in our DFT code, with a search for lower electronic states, 2 runs (120 to 124 atoms): 328 to 572 s each on 32 vCPUs (Intel Xeon).", "RPBE single point on a slab in our DFT code, with a search for lower electronic states, 2 runs (120 to 124 atoms): 1,202 to 1,672 s each on 32 vCPUs (Intel Xeon).", "rev-vdW-DF2 force constants of an adsorbate by finite differences in our DFT code (124 atoms): 1,474 s on 16 vCPUs (Intel Xeon)."]}